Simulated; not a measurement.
{"formula": "K3Y2HfS6", "space_group": "C2/m", "property": "optical response and colour of a metal", "method": {"name": "r²SCAN", "program": "dft", "known_error": "In our tests on 21 metals, its reflectance near 633 nm missed the measured one by 4 percentage points in the median, but by 19 to 28 in copper, TiN and AuAl₂, and in an earlier test by 38 in VN."}, "notes": ["The spectrum is that of independent particles, without local fields or spin–orbit coupling. The free electrons' damping isn't calculated, but taken as 0.1 eV. The transitions between bands are smeared by 0.1 eV, and their lifetimes, which would smooth peaks and dips, are left out.", "A reflectance is a flat surface's at normal incidence, and the colour is that of its mirror reflection in daylight. They and ε are means over polarisations. The film is free-standing and has that mean ε, and the sunlight is AM1.5G. The sphere is far smaller than the wavelength, and a value for a range is a mean over photon energy.", "The lowest plasmon is taken as the first energy at which ε₁ rises through zero with an ε₂ under 2, or under 5 if that zero is sharp. The strongest peak of energy loss can lie far higher."], "values": {"unscreened_plasma_energy_of_free_electrons_eV": 2.13, "least_unscreened_plasma_energy_over_polarisations_eV": 1.28, "polarisation_of_plasmon_and_onset": "in the direction in which the crystal conducts best", "lowest_plasmon_eV": 1.15, "interband_onset_eV": null, "width_of_clear_window_above_plasmon_eV": 2.24, "reflectance_percent": {"450 nm": 17, "550 nm": 15, "633 nm": 12, "650 nm": 12}, "permittivity_at_633_nm": {"ε1": 4.2, "ε2": 0.29}, "interband_ε2": {"0.5 eV": 1.3, "0.75 eV": 0.23, "1 eV": 0.03, "1.25 eV": 0.06, "1.5 eV": 0.17, "2 eV": 0.19, "3 eV": 0.48, "5 eV": 3.7}, "colour_CIELAB": {"L*": 45, "a*": -4, "b*": -5, "C*": 7}, "sunlight_absorbed_by_an_opaque_piece_percent": 78, "daylight_through_a_10_nm_film_percent": 92, "width_of_hyperbolic_range_eV": 0.4, "absorption_of_a_small_sphere_in_water_um2_per_um3": {"400 to 700 nm": 1.7, "700 to 1350 nm": 5.7}, "mean_interband_ε2_from_800_to_2500_nm": 0.22}, "structure": {"cell": {"a": 6.803, "b": 11.782, "c": 7.671, "beta": 107.23}, "sites": [["K", "2a", 0, 0, 0], ["K", "4g", 0, 0.3297, 0], ["Y", "4h", 0, 0.1663, 0.5], ["Hf", "2d", 0, 0.5, 0.5], ["S", "4i", 0.2513, 0, 0.7023], ["S", "8j", 0.2255, 0.3417, 0.7015]], "relaxed_in": "r²SCAN", "starting_structure": "a calculated one from the Alexandria database"}, "ground_state": {"method": "r²SCAN", "program": "dft", "energy_above_hull_meV_per_atom": 34, "magnetic_order": "none"}, "notes_on_the_results": {"notes": ["The free electrons' plasma energy is 2.13 eV (2.5 along a, 2.4 along b and 1.3 perpendicular to the ab plane). The plasmon is given for light polarised in the direction in which the crystal conducts best. With the transitions between bands, the lowest plasmon lies at 1.15 eV, where that polarisation's ε₁ rises through zero and ε₂, with the free electrons' part, is 0.45.", "Up to 8 eV, the mean ε₂ of the transitions between bands has local peaks of 0.32 at 1.8 eV, 0.88 at 2.7 eV, 8.0 at 3.7 eV and 8.3 at 6.5 eV. For light polarised in the direction in which the crystal conducts best, the ε₂ of the transitions between bands is already over 1 at 0.3 eV, the lowest energy that is looked at, so no onset is given. But it falls under 1 higher up. Counting only energies below 5 eV, it stays there longest from 0.55 eV, and that stretch ends at 3.39 eV. It stays under 1 from the plasmon up to 3.39 eV, which is a clear window of 2.24 eV.", "At 633 nm, depending on the polarisation, the reflectance runs from 10 to 15%, a contrast of 5 points.", "Between 0.5 and 5 eV, a small sphere of it in water absorbs with its most prominent peak at 0.91 eV, where its cross-section for each volume is 74 μm² per μm³ and ε is −3.4 + 0.86i for the polarisation that absorbs most. The sphere's plasmon needs ε₁ near −3.5 and a small ε₂.", "From 0.70 eV to 1.10 eV the crystal is hyperbolic: ε₁ is negative for one polarisation and positive for another, and in both larger in size than ε₂. The loss matters least at 0.81 eV, where ε is −5.8 + 1.3i along a and 1.8 + 0.39i perpendicular to the ab plane. Its lower end is set by the positive ε₁, and just beyond it ε is 0.50 + 0.65i perpendicular to the ab plane. Its upper end is set by the negative ε₁, and just beyond it ε is −0.39 + 0.48i along a.", "The remaining notes are on the crystal's structure and ground state.", "The ground state's Fermi level lies about 0.4 eV above a gap of about 2.4 eV, with 1 electron between them for every 12 atoms."]}, "run_times": {"this_property": ["r²SCAN single point with independent-particle optics (12 atoms, 192 k-points, 154 bands, k·p interpolation between the k-points): 57 s on 16 vCPUs (Intel Xeon)."]}}